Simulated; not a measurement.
{"formula": "KH", "space_group": "Fm-3m", "property": "relaxed structure and ground state", "method": {"name": "revPBE+D3", "program": "dft", "in_general": "The crystal is relaxed with density functional theory in a plane-wave PAW code, using revPBE+D3, with spin. That is revPBE, a GGA functional, with the D3(BJ) correction for dispersion forces. DFT starts from a learned potential's guess (PET-MAD or PET-OMat) where that lies near the starting structure, and from the starting structure too where the guess goes far. A few collinear magnetic orders are tried wherever a moment survives, and the relaxation keeps the starting symmetry unless such an order lowers it. All this is at 0 K, for perfectly ordered crystals, without zero-point energy, spin–orbit coupling or a Hubbard U."}, "structure": {"cell": {"a": 5.614}, "sites": [["K", "4a", 0, 0, 0], ["H", "4b", 0.5, 0.5, 0.5]], "relaxed_in": "revPBE+D3", "starting_structure": "a measured one from the Crystallography Open Database", "before_relaxation": {"space_group": "Fm-3m", "cell": {"a": 5.7}, "sites": [["K", "4a", 0, 0, 0], ["H", "4b", 0.5, 0.5, 0.5]]}}, "values": {"volume_Å3_per_atom": 22.12, "density_g_per_cm3": 1.51, "formation_energy_eV_per_atom": -0.276, "band_gap_eV": 3.65, "least_direct_gap_eV": 3.65, "magnetic_order": "none"}, "measured": ["Measured at an unlisted temperature: a = 5.700 Å (Wyckoff, Crystal Structures, volume 1, 1963; COD 9008653). The relaxed volume is 4.5% smaller."], "notes_on_the_results": {"notes": ["Relaxed KH: space group Fm-3m, 2 atoms in the primitive cell, 22.12 Å³ per atom, 1.51 g/cm³", "Neighbours: K has 6 H at 2.81 Å [KH₆ octahedron]. H has 6 K at 2.81 Å. The shortest K–K distance is 3.97 Å.", "Formation energy: −0.276 eV per atom, from bcc K (space group Im-3m) and H₂ molecules.", "Magnetism: no moments survive from a start with parallel spins.", "Band gap (revPBE+D3): 3.65 eV, direct, at L."]}, "run_times": {"this_calculation": ["revPBE+D3 single point (2 atoms, 6×6×6 k-mesh, spin-polarised): 4 s on 4 vCPUs (Intel Xeon).", "revPBE+D3 relaxation, 2 runs (2 atoms): 3 s (6×6×6 k-mesh, 4 steps) and 3 s (1,024 k-points, 2 steps) on 4 vCPUs (AMD EPYC).", "revPBE+D3 single point with band energies, 3 runs (2 atoms, 6×6×6 k-mesh): from 2 s (bands at 22 k-points) to 3 s (bands at 68 k-points) on 4 vCPUs (AMD EPYC), summing to 7 s.", "s-dftd3, D3 dispersion energies at several volumes (2 atoms): 1 s on 4 vCPUs (AMD EPYC).", "Together these used 72 vCPU-seconds."]}}